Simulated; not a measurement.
{"series": "GaN with n Y on cation sites, in a cell of 48 formula units, as a film at -1% strain", "what_changes": "the number n", "about": "These values are gathered from the members' own records, and the series may have further members that aren't given here. A pair of members is compared in the methods that have both. The methods disagree on it if two put it in opposite orders, each by more than any stated margin, and it's otherwise too close to tell if one is within that margin. Signs are counted likewise. A percentage is null where the mean size is within the margin. Agreement between methods doesn't show that they're right.", "quantities": [{"quantity": "the wurtzite phase's gap, in eV", "methods_and_checks": ["DFT, from structures that the learned potential PET-MAD proposed. Each semilocal functional has its own relaxations, and any other method is a single point on those of r²SCAN+rVV10. A film is a bulk cell, strained from its own composition's stress-free wurtzite phase. The gap counts a defect's level. The nearest checks against measurements follow. The HSE06 gap, against AlScN, AlBN, AlYN and ZnMgO films: 12% off on 13 values (mark 10%); the changes are 39% off; 7 of 8 go the right way. This missed our marks."], "members": [{"member": "n = 0 (Ga48N48)", "r²SCAN+rVV10": 2.41, "r²SCAN": 2.41, "PBEsol": 1.93, "LDA": 2.16, "HSE06": 3.32, "G₀W₀@r²SCAN": 3.67}, {"member": "n = 4 (Ga44Y4N48)", "r²SCAN+rVV10": 2.43, "r²SCAN": 2.43, "PBEsol": 1.97, "LDA": 2.18, "HSE06": 3.3}, {"member": "n = 8 (Ga40Y8N48)", "r²SCAN+rVV10": 2.36, "r²SCAN": 2.37, "PBEsol": 1.91, "LDA": 2.09, "HSE06": 3.26}, {"member": "n = 16 (Ga32Y16N48)", "r²SCAN+rVV10": 2.29, "r²SCAN": 2.3, "PBEsol": 1.87, "LDA": 2.01, "HSE06": 3.12}], "agreement": {"margin": 0.03, "all methods": {"on_each_member's_sign": {"agree": 4, "disagree": 0}, "on_each_pair's_order": {"agree": 4, "disagree": 0, "too_close_to_tell": 2}}, "r²SCAN against r²SCAN+rVV10": {"on_each_member's_sign": {"agree": 4, "disagree": 0}, "on_each_pair's_order": {"agree": 5, "disagree": 0, "too_close_to_tell": 1}, "mean_difference": 0.005, "mean_absolute_difference_as_percent_of_the_mean_size": 0.2, "mean_absolute_difference_in_changes_between_members_as_percent_of_their_mean_size": 8.5}, "PBEsol against r²SCAN+rVV10": {"on_each_member's_sign": {"agree": 4, "disagree": 0}, "on_each_pair's_order": {"agree": 4, "disagree": 0, "too_close_to_tell": 2}, "mean_difference": -0.453, "mean_absolute_difference_as_percent_of_the_mean_size": 19.1, "mean_absolute_difference_in_changes_between_members_as_percent_of_their_mean_size": 40.4}, "LDA against r²SCAN+rVV10": {"on_each_member's_sign": {"agree": 4, "disagree": 0}, "on_each_pair's_order": {"agree": 5, "disagree": 0, "too_close_to_tell": 1}, "mean_difference": -0.263, "mean_absolute_difference_as_percent_of_the_mean_size": 11.1, "mean_absolute_difference_in_changes_between_members_as_percent_of_their_mean_size": 23.4}, "HSE06 against r²SCAN+rVV10": {"on_each_member's_sign": {"agree": 4, "disagree": 0}, "on_each_pair's_order": {"agree": 5, "disagree": 0, "too_close_to_tell": 1}, "mean_difference": 0.877, "mean_absolute_difference_as_percent_of_the_mean_size": 37.0, "mean_absolute_difference_in_changes_between_members_as_percent_of_their_mean_size": 57.4}}}, {"quantity": "the barrier to uniform reversal by the layered hexagonal structure, in meV per formula unit", "methods_and_checks": ["DFT, from structures that the learned potential PET-MAD proposed. Each semilocal functional has its own relaxations, and any other method is a single point on those of r²SCAN+rVV10. A film is a bulk cell, strained from its own composition's stress-free wurtzite phase. A barrier is its top over the starting state, so it leaves out the larger climb from any lower structure on the way. Barriers have no measured values. The nearest checks against measurements follow, for r²SCAN+rVV10. The steepest slope of a uniform reversal's energy against its polarisation, in stress-free cells, against alloy films' coercive fields: 4.0 times as large on 9 values (mark 50%). This missed our marks. In clamped AlScN it's 6 times. Films switch by nuclei and moving walls. That slope's relative changes, against those of coercive fields: the changes are 39% off; 12 of 14 go the right way. This met our marks."], "members": [{"member": "n = 0 (Ga48N48)", "r²SCAN+rVV10": 642.7, "r²SCAN": 628.0, "PBEsol": 612.7, "LDA": 645.7, "HSE06": 636.0, "RPA@r²SCAN": 656.4}, {"member": "n = 4 (Ga44Y4N48)", "r²SCAN+rVV10": 555.1, "r²SCAN": 540.3, "PBEsol": 525.6, "LDA": 554.6, "HSE06": 548.2}, {"member": "n = 8 (Ga40Y8N48)", "r²SCAN+rVV10": 491.4, "r²SCAN": 478.3, "PBEsol": 463.8, "LDA": 489.3, "HSE06": 486.0}, {"member": "n = 16 (Ga32Y16N48)", "r²SCAN+rVV10": 368.0, "r²SCAN": 358.7, "PBEsol": 346.4, "LDA": 365.4, "HSE06": 362.9}], "agreement": {"margin": 2.0, "all methods": {"on_each_member's_sign": {"agree": 4, "disagree": 0}, "on_each_pair's_order": {"agree": 6, "disagree": 0}}, "r²SCAN against r²SCAN+rVV10": {"on_each_member's_sign": {"agree": 4, "disagree": 0}, "on_each_pair's_order": {"agree": 6, "disagree": 0}, "mean_difference": -13.0, "mean_absolute_difference_as_percent_of_the_mean_size": 2.5, "mean_absolute_difference_in_changes_between_members_as_percent_of_their_mean_size": 2.0}, "PBEsol against r²SCAN+rVV10": {"on_each_member's_sign": {"agree": 4, "disagree": 0}, "on_each_pair's_order": {"agree": 6, "disagree": 0}, "mean_difference": -27.2, "mean_absolute_difference_as_percent_of_the_mean_size": 5.3, "mean_absolute_difference_in_changes_between_members_as_percent_of_their_mean_size": 3.1}, "LDA against r²SCAN+rVV10": {"on_each_member's_sign": {"agree": 4, "disagree": 0}, "on_each_pair's_order": {"agree": 6, "disagree": 0}, "mean_difference": -0.55, "mean_absolute_difference_as_percent_of_the_mean_size": 0.4, "mean_absolute_difference_in_changes_between_members_as_percent_of_their_mean_size": 2.1}, "HSE06 against r²SCAN+rVV10": {"on_each_member's_sign": {"agree": 4, "disagree": 0}, "on_each_pair's_order": {"agree": 6, "disagree": 0}, "mean_difference": -6.03, "mean_absolute_difference_as_percent_of_the_mean_size": 1.2, "mean_absolute_difference_in_changes_between_members_as_percent_of_their_mean_size": 0.8}}}, {"quantity": "the barrier on the lowest free path found, in meV per formula unit", "methods_and_checks": ["DFT, from structures that the learned potential PET-MAD proposed. Each semilocal functional has its own relaxations, and any other method is a single point on those of r²SCAN+rVV10. A film is a bulk cell, strained from its own composition's stress-free wurtzite phase. A barrier is its top over the starting state, so it leaves out the larger climb from any lower structure on the way. On a free path the rows of atoms needn't reverse in step, so its barrier depends on the cell's size. The main method is r²SCAN+rVV10. The other methods have only the saddle that is highest in the main one. Barriers have no measured values. The nearest checks against measurements follow, for r²SCAN+rVV10. The steepest slope of a uniform reversal's energy against its polarisation, in stress-free cells, against alloy films' coercive fields: 4.0 times as large on 9 values (mark 50%). This missed our marks. In clamped AlScN it's 6 times. Films switch by nuclei and moving walls. That slope's relative changes, against those of coercive fields: the changes are 39% off; 12 of 14 go the right way. This met our marks."], "members": [{"member": "n = 0 (Ga48N48)", "r²SCAN+rVV10": 134.7, "r²SCAN": 127.6, "PBEsol": 126.5, "LDA": 135.4, "HSE06": 125.4}, {"member": "n = 4 (Ga44Y4N48)", "r²SCAN+rVV10": 104.4, "r²SCAN": 98.0, "PBEsol": 98.3, "LDA": 105.2, "HSE06": 95.7}, {"member": "n = 8 (Ga40Y8N48)", "r²SCAN+rVV10": 97.1, "r²SCAN": 91.8, "PBEsol": 91.7, "LDA": 97.7, "HSE06": 90.4}, {"member": "n = 16 (Ga32Y16N48)", "r²SCAN+rVV10": 52.3, "r²SCAN": 48.8, "PBEsol": 49.7, "LDA": 52.7, "HSE06": 47.9}], "agreement": {"margin": 2.0, "all methods": {"on_each_member's_sign": {"agree": 4, "disagree": 0}, "on_each_pair's_order": {"agree": 6, "disagree": 0}}, "r²SCAN against r²SCAN+rVV10": {"on_each_member's_sign": {"agree": 4, "disagree": 0}, "on_each_pair's_order": {"agree": 6, "disagree": 0}, "mean_difference": -5.57, "mean_absolute_difference_as_percent_of_the_mean_size": 5.7, "mean_absolute_difference_in_changes_between_members_as_percent_of_their_mean_size": 4.7}, "PBEsol against r²SCAN+rVV10": {"on_each_member's_sign": {"agree": 4, "disagree": 0}, "on_each_pair's_order": {"agree": 6, "disagree": 0}, "mean_difference": -5.57, "mean_absolute_difference_as_percent_of_the_mean_size": 5.7, "mean_absolute_difference_in_changes_between_members_as_percent_of_their_mean_size": 6.9}, "LDA against r²SCAN+rVV10": {"on_each_member's_sign": {"agree": 4, "disagree": 0}, "on_each_pair's_order": {"agree": 6, "disagree": 0}, "mean_difference": 0.625, "mean_absolute_difference_as_percent_of_the_mean_size": 0.6, "mean_absolute_difference_in_changes_between_members_as_percent_of_their_mean_size": 0.5}, "HSE06 against r²SCAN+rVV10": {"on_each_member's_sign": {"agree": 4, "disagree": 0}, "on_each_pair's_order": {"agree": 6, "disagree": 0}, "mean_difference": -7.27, "mean_absolute_difference_as_percent_of_the_mean_size": 7.5, "mean_absolute_difference_in_changes_between_members_as_percent_of_their_mean_size": 6.6}}}, {"quantity": "the polarisation that reverses by the layered hexagonal structure, in μC/cm²", "methods_and_checks": ["DFT, from structures that the learned potential PET-MAD proposed. Each semilocal functional has its own relaxations, and any other method is a single point on those of r²SCAN+rVV10. A film is a bulk cell, strained from its own composition's stress-free wurtzite phase. The nearest checks against measurements follow, for r²SCAN+rVV10. The polarisation, against the remanent one of AlScN, AlBN, AlYN, AlGdN, GaScN and ZnMgO films: 7% off on 15 values (mark 10%); the changes are 37% off; 6 of 6 go the right way. This met our marks."], "members": [{"member": "n = 0 (Ga48N48)", "r²SCAN+rVV10": 138.2, "r²SCAN": 137.6, "PBEsol": 137.6, "LDA": 140.8}, {"member": "n = 4 (Ga44Y4N48)", "r²SCAN+rVV10": 131.6, "r²SCAN": 130.9, "PBEsol": 131.4, "LDA": 134.1}, {"member": "n = 8 (Ga40Y8N48)", "r²SCAN+rVV10": 125.5, "r²SCAN": 124.8, "PBEsol": 125.2, "LDA": 127.7}, {"member": "n = 16 (Ga32Y16N48)", "r²SCAN+rVV10": 111.6, "r²SCAN": 111.3, "PBEsol": 111.6, "LDA": 113.6}], "agreement": {"margin": 0.3, "all methods": {"on_each_member's_sign": {"agree": 4, "disagree": 0}, "on_each_pair's_order": {"agree": 6, "disagree": 0}}, "r²SCAN against r²SCAN+rVV10": {"on_each_member's_sign": {"agree": 4, "disagree": 0}, "on_each_pair's_order": {"agree": 6, "disagree": 0}, "mean_difference": -0.575, "mean_absolute_difference_as_percent_of_the_mean_size": 0.5, "mean_absolute_difference_in_changes_between_members_as_percent_of_their_mean_size": 1.5}, "PBEsol against r²SCAN+rVV10": {"on_each_member's_sign": {"agree": 4, "disagree": 0}, "on_each_pair's_order": {"agree": 6, "disagree": 0}, "mean_difference": -0.275, "mean_absolute_difference_as_percent_of_the_mean_size": 0.2, "mean_absolute_difference_in_changes_between_members_as_percent_of_their_mean_size": 2.2}, "LDA against r²SCAN+rVV10": {"on_each_member's_sign": {"agree": 4, "disagree": 0}, "on_each_pair's_order": {"agree": 6, "disagree": 0}, "mean_difference": 2.33, "mean_absolute_difference_as_percent_of_the_mean_size": 1.8, "mean_absolute_difference_in_changes_between_members_as_percent_of_their_mean_size": 2.4}}}]}